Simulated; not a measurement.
{"formula": "RbKSiSe2S", "space_group": "C2/m", "property": "effective masses", "method": {"name": "r²SCAN+rVV10 without spin–orbit coupling or phonons, as the bare bands' conductivity masses, averaged over each edge's carriers at 300 K", "program": "The DFT code and BoltzTraP2 26.3.1", "known_error": "We have no test on bands as narrow as its holes', whose masses depend strongly on the functional, and whose real carriers often hop as small polarons, while in our tests the electrons' masses of 12 semiconductors were 8% off HSE06's."}, "notes": ["A carrier's mass is the harmonic mean over directions.", "The distance to the next band is the least at one k-point, among the states within 0.1 eV of the edge.", "Coordinates of k are in the reciprocal axes of the conventional cell.", "The remaining notes are on the crystal's structure and ground state.", "The gap in r²SCAN+rVV10 is typically 20 to 30% too narrow, by our tests."], "structure": {"cell": {"a": 13.51, "b": 6.873, "c": 9.571, "beta": 124.58}, "sites": [["Rb", "4i", 0.0825, 0, 0.3592], ["K", "4i", 0.3094, 0, 0.1891], ["Si", "4i", 0.3882, 0, 0.8262], ["Se", "4i", 0.2088, 0, 0.7848], ["Se", "4i", 0.3923, 0, 0.5975], ["S", "4g", 0, 0.264, 0]], "relaxed_in": "r²SCAN+rVV10", "starting_structure": "a calculated one from the Open Quantum Materials Database"}, "values": {"electron_mass_mₑ": 0.94, "electron_masses_by_direction_mₑ": {"at 20° from [101]": 0.7, "along b": 0.74, "at 3° from [10−1]": 2.4}, "electron_density_of_states_mass_mₑ": 1.0, "effective_density_of_conduction_states_at_300_K_per_cm3": 2.7e+19, "conduction_bottom_at": "zone-boundary point k = (1, 0, −0.5)", "distance_to_the_next_conduction_band_eV": 0.7, "hole_mass_mₑ": 3.2, "hole_masses_by_direction_mₑ": {"along b": 1.9, "at 8° from the normal to the ab plane": 3.1, "at 8° from a": 13}, "hole_density_of_states_mass_mₑ": 5.4, "effective_density_of_valence_states_at_300_K_per_cm3": 3.1e+20, "valence_top_at": "Γ", "distance_to_the_next_valence_band_eV": 0.01}, "ground_state": {"method": "r²SCAN+rVV10", "program": "dft", "energy_above_hull_meV_per_atom": 6, "magnetic_order": "none"}, "notes_on_the_results": {"notes": ["The valence band comes within 0.02 eV of its top at the zone-boundary point k = (1, 0, −0.5) too."]}, "run_times": {"this_property": ["r²SCAN+rVV10 single point with band energies, 5 runs (12 atoms, 30 k-points): from 7 s (bands at 46 k-points) to 77 s (bands at 283 k-points) on 16 vCPUs (Intel Xeon), summing to 2.5 min.", "BoltzTraP2, band interpolation and Boltzmann transport (12 atoms, 7 bands, 554 irreducible k-points): 7 s on 4 vCPUs (AMD EPYC).", "Together these used 40 vCPU-minutes."]}}